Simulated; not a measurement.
{"material": "amorphous C₅₉Si₂₃N₁₈ at 2.581 g/cm³", "family": "covalent amorphous films", "design": {"base": "C", "second": "Si", "second_percent": 23, "third": "N", "third_percent": 18, "fourth": null, "fourth_percent": 0, "packing": 84}, "nominal_atomic_percent": {"C": 59.0, "N": 18.0, "Si": 23.0}, "method": "One cell of this glass, which learned potentials quenched from the melt and DFT then relaxed. One cell's values scatter about the glass's. Springs hindered gas molecules from forming while it was hot, and where there is Si they also hinder any O from bonding to C or H. The density is an input. So fast a quench leaves far more dangling bonds than a real film has, and the composition may really crystallise or unmix. VASP then calculated the cells in r²SCAN+rVV10 at one k-point, without spin. A learned potential proposes how the ions follow a strain or a field, and directions in which it slides are pinned. That can leave one cell's modulus a fifth too high. The moduli are Voigt's averages, an upper bound. Neighbours are counted within 0.4 Å of the sum of their covalent radii but not across four-membered rings, and their means are over the atoms other than hydrogen. The mean bond length averages each kind of bond's median, and leaves out bonds to hydrogen. The formation energy is from the elements' crystals and molecules, with no correction. The electrons' responses are plain r²SCAN's. The spectrum is of independent electrons on a finer mesh, with the empty bands raised by HSE06's shift. The index is at 633 nm, from ε∞ in a finite field, with that spectrum's dispersion.", "check_against_measurements": {"summary": "Against measurements on deposited films, at their measured densities, this method's mean error, and its root-mean-square error in a change, were: Young's modulus 15% high and 31% (9 cases, and 4 with no value); index 31% high and 76% (10 cases, and 7 with no value); dielectric constant κ 4% low and 23% (13 cases, and 1 with no value). Over amorphous materials of all sorts, they were 1% high and 2% for 50 bond lengths, and 1% high and 13% for 53 coordination numbers. The index did no better than predicting no change. No formation energy or thermal conductivity was compared.", "properties": {"Young's modulus": {"bar": "missed, with an error in a change of 31%, against a bar of 22% and 143% for predicting no change", "least_change_taken_as_resolved": "37%"}, "dielectric constant κ": {"bar": "missed, with an error in a change of 23%, against a bar of 15% and 40% for predicting no change", "least_change_taken_as_resolved": "27%"}, "mean bond length": {"bar": "missed, with an error in a change of 2.7% among films, against a bar of 2% and 22% for predicting no change", "least_change_taken_as_resolved": "4%"}, "mean coordination number": {"bar": "missed, with an error in a change of 13% (15% among films), against a bar of 10% and 69% for predicting no change", "least_change_taken_as_resolved": "17%"}}, "failed": {"refractive index": "an error in a change of 76%, against a bar of 3.5% and 18% for predicting no change"}}, "atoms_in_the_cell": {"C": 59, "N": 18, "Si": 23}, "density_g_per_cm3": 2.581, "youngs_modulus_gpa": 275.467, "mean_coordination": 3.34, "mean_bond_length_angstrom": 1.643, "formation_energy_ev_per_atom": 0.005, "pressure_gpa": -1.863, "bulk_modulus_gpa": 178.736, "shear_modulus_gpa": 110.795, "failures": [], "structure_from_the_learned_potential": {"cubic_cell_side_angstrom": 10.111, "positions_angstrom": {"C": [[8.579, 0.526, 0.042], [6.487, 9.523, 0.116], [0.34, 5.926, 6.47], [4.998, 1.925, 0.311], [4.004, 5.175, 4.904], [9.205, 9.411, 10.073], [4.485, 3.087, 1.187], [2.965, 8.505, 5.297], [0.2, 8.611, 2.402], [5.712, 7.287, 1.498], [9.473, 7.067, 9.817], [1.818, 4.097, 5.179], [7.08, 8.182, 9.812], [6.225, 0.179, 4.695], [5.29, 9.61, 0.893], [8.616, 8.169, 9.873], [1.905, 3.49, 3.806], [2.003, 1.501, 0.467], [3.276, 3.091, 1.92], [5.03, 9.574, 4.458], [2.374, 7.534, 6.181], [1.193, 8.835, 1.279], [7.301, 6.854, 4.81], [9.217, 6.375, 7.143], [4.121, 4.607, 3.608], [7.17, 0.639, 0.084], [1.046, 7.084, 5.889], [3.188, 3.687, 3.176], [7.194, 0.657, 3.811], [8.162, 1.236, 3.289], [4.957, 5.089, 2.526], [1.942, 2.678, 1.508], [2.496, 9.426, 1.688], [6.487, 6.968, 0.394], [8.893, 3.875, 8.485], [6.872, 5.594, 10.045], [0.559, 9.622, 0.082], [3.022, 0.422, 0.966], [7.141, 3.113, 0.465], [5.247, 8.6, 1.832], [4.713, 6.441, 4.986], [3.104, 8.96, 2.934], [5.968, 6.887, 4.667], [4.123, 9.307, 5.529], [0.667, 0.944, 0.309], [6.488, 1.881, 0.368], [2.33, 8.848, 4.041], [2.973, 4.636, 5.783], [4.4, 0.618, 0.776], [10.072, 7.916, 5.193], [0.57, 4.458, 6.023], [1.126, 2.712, 2.868], [5.214, 6.424, 2.51], [9.554, 1.55, 0.246], [9.566, 7.485, 2.433], [4.913, 7.221, 3.675], [4.596, 8.696, 3.189], [6.478, 4.345, 0.663], [5.272, 4.203, 1.434]], "N": [[7.472, 8.902, 6.994], [0.061, 9.478, 7.434], [4.696, 8.26, 7.97], [0.19, 0.754, 4.949], [1.57, 5.852, 1.238], [0.809, 1.993, 7.584], [6.109, 3.525, 7.91], [7.814, 4.197, 5.827], [3.52, 2.733, 8.003], [6.53, 6.295, 7.461], [4.074, 5.577, 8.322], [8.179, 1.523, 6.807], [2.722, 0.102, 8.083], [9.384, 5.307, 3.637], [9.762, 4.397, 0.92], [2.076, 7.602, 8.911], [5.507, 0.802, 7.53], [1.6, 4.324, 8.786]], "Si": [[8.881, 3.205, 0.11], [8.913, 6.964, 4.043], [4.216, 9.784, 7.301], [2.25, 1.697, 8.523], [1.399, 9.16, 8.493], [3.367, 7.138, 7.837], [7.652, 5.854, 6.258], [0.557, 9.313, 4.171], [8.648, 5.672, 8.949], [6.388, 7.95, 7.951], [10.012, 5.694, 2.054], [1.348, 4.324, 0.455], [9.133, 8.249, 6.786], [6.881, 0.376, 6.499], [1.197, 7.206, 0.233], [5.754, 5.163, 8.442], [9.743, 1.99, 3.778], [5.091, 2.231, 8.414], [3.047, 4.361, 7.709], [7.714, 3.177, 7.234], [0.401, 3.651, 7.724], [9.919, 0.907, 6.666], [9.237, 4.031, 4.803]]}}, "structure_relaxed_by_dft": {"cubic_cell_side_angstrom": 10.111, "positions_angstrom": {"C": [[8.583, 0.527, 0.053], [6.495, 9.533, 0.146], [0.354, 5.916, 6.409], [5.006, 1.943, 0.287], [4.024, 5.146, 4.925], [9.207, 9.414, 10.076], [4.49, 3.092, 1.174], [2.958, 8.554, 5.286], [0.19, 8.611, 2.381], [5.657, 7.29, 1.496], [9.435, 7.054, 9.765], [1.807, 4.07, 5.187], [7.075, 8.194, 9.855], [6.221, 0.214, 4.678], [5.272, 9.625, 0.865], [8.606, 8.173, 9.864], [1.921, 3.439, 3.824], [2.004, 1.491, 0.461], [3.285, 3.07, 1.932], [5.005, 9.629, 4.445], [2.37, 7.56, 6.191], [1.183, 8.832, 1.272], [7.299, 6.89, 4.821], [9.252, 6.366, 7.105], [4.148, 4.574, 3.648], [7.176, 0.656, 0.099], [1.076, 7.089, 5.892], [3.214, 3.635, 3.202], [7.18, 0.688, 3.786], [8.165, 1.235, 3.25], [4.961, 5.084, 2.563], [1.948, 2.664, 1.51], [2.503, 9.415, 1.666], [6.467, 6.972, 0.405], [8.876, 3.886, 8.478], [6.864, 5.6, 10.089], [0.557, 9.617, 0.079], [3.023, 0.425, 0.966], [7.143, 3.126, 0.498], [5.212, 8.604, 1.817], [4.715, 6.43, 5.035], [3.097, 8.96, 2.926], [5.942, 6.898, 4.69], [4.108, 9.354, 5.519], [0.669, 0.946, 0.304], [6.502, 1.891, 0.391], [2.316, 8.799, 4.021], [2.941, 4.655, 5.775], [4.402, 0.626, 0.752], [10.061, 7.884, 5.174], [0.566, 4.457, 6.013], [1.128, 2.679, 2.881], [5.199, 6.432, 2.534], [9.56, 1.559, 0.245], [9.565, 7.464, 2.419], [4.904, 7.243, 3.697], [4.578, 8.73, 3.197], [6.474, 4.361, 0.681], [5.266, 4.204, 1.46]], "N": [[7.484, 8.916, 7.003], [0.085, 9.473, 7.41], [4.72, 8.258, 7.977], [0.168, 0.719, 4.938], [1.587, 5.853, 1.245], [0.812, 2.005, 7.569], [6.117, 3.525, 7.913], [7.8, 4.19, 5.825], [3.523, 2.74, 7.985], [6.668, 6.291, 7.582], [4.1, 5.575, 8.307], [8.192, 1.526, 6.795], [2.731, 0.102, 8.075], [9.366, 5.28, 3.625], [9.775, 4.394, 0.922], [2.083, 7.603, 8.907], [5.517, 0.804, 7.53], [1.603, 4.327, 8.802]], "Si": [[8.884, 3.223, 0.104], [8.885, 6.958, 4.017], [4.228, 9.783, 7.296], [2.258, 1.698, 8.509], [1.404, 9.166, 8.498], [3.393, 7.141, 7.849], [7.661, 5.86, 6.233], [0.55, 9.279, 4.148], [8.564, 5.691, 8.884], [6.415, 7.978, 7.995], [10.023, 5.683, 2.058], [1.361, 4.323, 0.472], [9.137, 8.253, 6.766], [6.887, 0.386, 6.48], [1.188, 7.202, 0.234], [5.772, 5.147, 8.487], [9.742, 1.958, 3.77], [5.094, 2.231, 8.408], [3.042, 4.366, 7.717], [7.711, 3.171, 7.231], [0.389, 3.661, 7.728], [9.926, 0.91, 6.657], [9.215, 4.006, 4.793]]}}, "run_times": ["melt and quenches on learned NEPs in LAMMPS, and an anneal on PET-MAD-S 1.6, 6 runs (100 atoms): 3,782 to 4,626 s each on 4 vCPUs (AMD EPYC).", "r²SCAN+rVV10 relaxation in VASP, 4 runs (100 atoms): 360 to 1,020 s each on 16 vCPUs (AMD EPYC).", "r²SCAN response to a field in VASP (100 atoms): 991 s on 16 vCPUs (Intel Xeon).", "r²SCAN+rVV10 force constants in VASP (100 atoms): 415 s on 16 vCPUs (AMD EPYC).", "r²SCAN+rVV10 elastic constants in VASP, 4 runs (100 atoms): 696 to 1,994 s each on 16 vCPUs (AMD EPYC, Intel Xeon).", "HSE06 levels in VASP, 2 runs (100 atoms): 71 to 91 s each on 16 vCPUs (AMD EPYC, Intel Xeon).", "r²SCAN optical spectrum in VASP, 2 runs (100 atoms): 241 to 463 s each on 16 vCPUs (AMD EPYC, Intel Xeon).", "r²SCAN response to a field in VASP, with no result: 44 s on 16 vCPUs (AMD EPYC)."]}